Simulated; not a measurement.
{"fragment": "CH3CH2CH2CH", "formula": "C4H8", "face": "θ-CuAl₂(001)", "about": "Part of a network of reactions for the thermal atomic layer deposition of CuAl2 on itself. The slab was cut from the crystal at rev-vdW-DF2's lattice (a = 6.044, c = 4.870 Å), and is 7.1 Å thick, with its lowest 55% of atoms held and Al outermost. In rev-vdW-DF2 it had the lowest surface energy of 29 endings of 9 low-index faces that aren't polar, each in its smallest cell, at chemical potentials midway between those of the film's equilibria with its two neighbouring solids. In rev-vdW-DF2's tests of this slab with Cl, CO and an adatom, a finer k-mesh than the energies' moved an energy of adsorption by up to 0.07 eV (5.8%), a wider cell (where the site was the same) by 0.02 eV (1.8%), and more held layers by 0.10 eV (8.0%), where the percentages are of those energies' mean size. The film is taken to be this form of the crystal, though it may grow in another, or be amorphous.", "method": "Plane-wave PAW DFT. rev-vdW-DF2 made the structures and vibrations, from starts that learned potentials proposed, and r²SCAN+rVV10, optB88-vdW and RPBE are single points on those structures. optB88-vdW is close kin to rev-vdW-DF2, so their agreement shows little, and RPBE has no dispersion, so it binds large fragments too weakly. A star marks what is adsorbed. Each fragment is alone in its cell on a clean face, where a film that grows is crowded and rough. Energies are electronic, with no zero-point energy unless they say so. The slab is Al64Cu24, with its lowest 48 atoms held, in a cell of 1.46 nm² by 25 Å, with a dipole correction. Its k-mesh is 3×3 for structures and 3×3 for energies, which are extrapolated from a Gaussian smearing of 0.2 eV. Each energy had a search for lower electronic states. rev-vdW-DF2's also tested for a magnet, and the other methods have spin only where it found one. Free molecules and solids were relaxed in rev-vdW-DF2 too, in cells and meshes of their own, and each method has one cutoff for them and the slab. Atoms count as bonded within 1.22 times the sum of their covalent radii plus 0.1 Å, and hollows of different stacking aren't told apart. Wavenumbers are with the slab held still, so by the reduced mass the stretch of a bond to one of its atoms is too low, by up to about half where that atom is much the lighter.", "search": "The learned potential PET-MAD relaxed 112 starts, which were made by docking it at random sites. It then tried 64 changes to the lowest. Another learned potential relaxed 144 more starts. DFT relaxed 4 of the proposed structures.", "known_errors": ["Against 9 binding energies of H, O and small molecules on Ru, Rh and Ir, derived from measurements, the mean absolute error was 0.33 eV (29% of the mean size) in rev-vdW-DF2, 0.49 (43%) in r²SCAN+rVV10, 0.33 (29%) in optB88-vdW and 0.29 (25%) in RPBE. In rev-vdW-DF2, all of them were too strong. RPBE's error is mostly that of NH₃ and two alkanes, which it binds too weakly or not at all. In rev-vdW-DF2, 7 differences between them of over 0.2 eV (0.61 on average) were 25% off, and 100% had the right sign. So rev-vdW-DF2 missed our pass mark (0.2 eV and 25%, with differences under 50% off and 85% right in sign). Trends between faces are barely tested. No measured case had a halogen, a precursor or a large ligand, or was on Mo or a compound.", "A random 75 early fragments were searched again, about three times as hard and from another seed. In rev-vdW-DF2 that found a state over 0.1 eV lower (3% of a mean formation energy) in 6 of them, by at most 0.8 eV. The larger ones among them had had about 50 to 65 starts on PET-MAD, where later ones have 112."], "first_starts_that_became_something_else_on_PET-MAD": {"CH3CH2CHCH2*": 2, "cyclo[CH(CH3)CH2CH2]*": 1}, "formation_energy_eV": {"reaction": "4 CH4(g) → CH3CH2CH2CH* + 4 H2(g)", "rev-vdW-DF2": 2.11, "r²SCAN+rVV10": 2.31, "optB88-vdW": 2.02, "RPBE": 3.17, "range": "1.15 eV, 48% of their mean size (0.29 eV without RPBE)", "signs": "agree"}, "in_rev-vdW-DF2": {"bonded": "C to 2 Al", "bonds_to_the_slab_Å": {"C1–Al(s)": [2.0, 2.01]}, "own_bonds_Å": {"C1–C3": 1.53, "C3–C6": 1.53, "C6–C9": 1.53}, "bader_charge_e": -1.41, "bader_charges_e": {"C1": -1.34, "C3": 0.06, "C6": 0.05, "C9": 0.03}, "work_function_eV": {"clean": 4.06, "with_it": 3.94}, "largest_move_of_a_slab_atom_Å": 0.26, "wavenumbers_cm-1": "45 62 92 131 206 227 243 384 443 560 705 743 828 866 990 999 1038 1078 1163 1227 1251 1270 1314 1362 1397 1425 1447 1451 2739 2878 2884 2897 2932 2938 2991 3007", "poses_and_their_eV_above_it_on_the_structures_mesh": [["C to 2 Al", 0.0], ["C to 2 Al", 0.05]], "structure_Å": "C1 0.00 0.00 1.48; H2 0.71 -0.69 1.98; C3 -0.76 0.82 2.53; H4 -1.28 0.15 3.24; H5 -1.59 1.39 2.05; C6 0.10 1.81 3.32; H7 0.89 1.26 3.84; H8 0.62 2.47 2.59; C9 -0.71 2.66 4.30; H10 -1.22 2.02 5.04; H11 -0.07 3.36 4.84; H12 -1.48 3.24 3.77; Al(s) -1.05 -1.06 0.15; Al(s) 1.03 1.02 0.09"}, "run_times": ["a search for a fragment's poses with the learned potential PET-MAD (100 atoms): 437 s on 16 vCPUs (AMD EPYC).", "relaxations with a learned potential, and not DFT (100 atoms): 24 s on one shared H100.", "rev-vdW-DF2 relaxation of a slab, 5 runs (88 to 100 atoms): 45 to 368 s each on 16 vCPUs (AMD EPYC).", "rev-vdW-DF2 single point on a slab, with a search for lower electronic states, 3 runs (88 to 100 atoms): 29 to 243 s each on 16 vCPUs (AMD EPYC).", "r²SCAN+rVV10 single point on a slab, with a search for lower electronic states, 2 runs (88 to 100 atoms): 112 to 150 s each on 16 vCPUs (AMD EPYC).", "optB88-vdW single point on a slab, with a search for lower electronic states, 2 runs (88 to 100 atoms): 32 to 36 s each on 16 vCPUs (AMD EPYC).", "RPBE single point on a slab, with a search for lower electronic states, 2 runs (88 to 100 atoms): 34 s each on 16 vCPUs (AMD EPYC).", "rev-vdW-DF2 force constants of an adsorbate by finite differences in the DFT code, 2 runs (100 atoms): 791 to 814 s each on 16 vCPUs (AMD EPYC)."]}